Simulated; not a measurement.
{"formula": "LaTiF6", "space_group": "Immm", "property": "band gap and magnetic moments under pressure", "method": {"name": "r²SCAN+U (U = 1.4 eV on Ti), from cells of slightly less and more volume with the shape and atoms relaxed, at 0 K", "program": "dft", "known_error": "In our tests of r²SCAN on nine mostly stiff crystals without moments, the gap's dE/d ln V was on average 1.0 eV from the measured one and its dE/dP 7 meV per GPa, though a soft crystal's error per GPa can be many times that, and those tests say nothing of a magnet's slopes."}, "notes": ["The remaining notes are on the crystal's structure and ground state.", "In our tests on five chlorides and bromides, the gap in r²SCAN with a U was up to 1.5 eV too narrow. We have tested no fluoride, whose gap may be several eV too narrow.", "r²SCAN+U can choose the wrong magnetic order, or give one to a crystal that really has none.", "A U can give moments to a compound with one d electron that really has none, as it does the metal SrVO₃, and VO₂, whose ions really pair.", "With a U, an order of the d orbitals can distort a crystal far more than it really does."], "caution": "Some of these results are doubtful; see the notes after them.", "values": {"gap_slope_with_pressure_meV_per_GPa": -12.3, "gap_slope_with_log_volume_eV": 0.97, "least_direct_gap_slope_with_log_volume_eV": 0.92, "log_moment_slope_with_log_volume": 0.04, "hydrostatic_bulk_modulus_GPa": 78.2}, "structure": {"cell": {"a": 6.021, "b": 6.168, "c": 8.638}, "sites": [["La", "2a", 0, 0, 0], ["Ti", "2c", 0.5, 0.5, 0], ["F", "4i", 0, 0, 0.2683], ["F", "8n", 0.2746, 0.269, 0]], "relaxed_in": "r²SCAN+U (U = 1.4 eV on Ti)", "starting_structure": "a calculated one from the Alexandria database"}, "ground_state": {"method": "r²SCAN+U", "program": "dft", "energy_above_hull_meV_per_atom": 99, "band_gap_eV": 1.85, "magnetic_order": "ferromagnetic", "kind_of_order_is_decided_in_this_method": false}, "notes_on_the_results": {"notes": ["With 2% less and more volume (steps of 0.02 in ln V), and the shape and atoms relaxed, in the same magnetic order, the pressure changes by +1.63 and −1.50 GPa, which is a bulk modulus of 78.2 GPa. Each 1% of volume changes a by 0.39%, b by 0.27% and c by 0.33%.", "The r²SCAN+U gap changes by −20 meV when squeezed and by +18 meV when stretched, so dE/d ln V is 0.97 eV and dE/dP is −12.3 meV per GPa.", "The least direct gap changes by −19 meV when squeezed and by +18 meV when stretched, so its dE/d ln V is 0.92 eV and its dE/dP is −11.8 meV per GPa.", "The integral of the spin density's size, which is 0.13 μB per atom, changes by −0.08% when squeezed and by +0.09% when stretched, so d ln m/d ln V is 0.04. The net moment doesn't change.", "Its elastic constants didn't settle whether the structure is mechanically stable, and these results are for it with its symmetry kept.", "A slope of under 1 eV in the volume is within the method's error, so even its sign is unsure.", "The remaining notes are on the crystal's structure and ground state.", "The crystal's relaxation began in space group Fm-3m with 8 atoms in the primitive cell, and didn't keep that symmetry.", "The magnetic order is undecided, since the lowest states are too close to rank with confidence.", "The gap depends on the order: in r²SCAN+U and on the same k-points, another state, with opposed spins and no net moment, has a gap that is 0.06 eV wider."]}, "run_times": {"this_property": ["r²SCAN+U relaxation in a fixed cell, 6 runs (8 atoms, 6×6×6 k-mesh, spin-polarised): from 9 s (1 step) to 15 s (4 steps) on 16 vCPUs, summing to 69 s.", "r²SCAN+U single point with band energies, 3 runs (8 atoms, 6×6×6 k-mesh, bands at 55 k-points, spin-polarised): 5 to 11 s each on 16 vCPUs, summing to 24 s.", "Together these used 25 vCPU-minutes."]}}